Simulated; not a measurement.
{"formula": "Ca4Ni3(CN)2C", "space_group": "C2/m", "property": "Bader charges", "method": {"name": "r²SCAN, with Bader's analysis of the density", "program": "our DFT code", "known_error": "In our tests on over 100 crystals, our DFT code's and VASP's mean charges of an element differed by 0.01 e in the median, and by about 0.3 e at most, in perchlorates, where our DFT code's match a calculation with all the electrons."}, "notes": ["Sites are numbered by element in the order of the structure's list, and are given only where an element's atoms differ by 0.05 e or more.", "A Bader charge is not an oxidation state: in a salt it's usually smaller, and in an alloy it also counts how the atoms share the space.", "Our own script averages the atoms' charges, and gives any maximum of the density on a bond between two like atoms of a non-metal or metalloid to those atoms.", "Electrons between the atoms, as in an electride, count as an atom's unless the density has a maximum there."], "values": {"mean_charges_e": {"Ca": 1.4, "Ni": -0.21, "C": -0.49, "N": -1.75}, "charges_of_unlike_sites_e": {"Ni1": -0.06, "Ni2": -0.28, "C1": -1.3, "C2": -0.09}, "mean_basin_volumes_Å3": {"Ca": 13.6, "Ni": 18.2, "C": 12.1, "N": 16.2}}, "structure": {"cell": {"a": 11.462, "b": 3.695, "c": 9.014, "beta": 111.34}, "sites": [["Ca", "4i", 0.1058, 0, 0.4092], ["Ca", "4i", 0.2639, 0, 0.8367], ["Ni", "2a", 0, 0, 0], ["Ni", "4i", 0.4517, 0, 0.1711], ["C", "2b", 0, 0.5, 0], ["C", "4i", 0.3865, 0, 0.3191], ["N", "4i", 0.3028, 0, 0.3826]], "relaxed_in": "r²SCAN", "starting_structure": "a calculated one, made by putting other elements into a structure from the Materials Project or the Crystallography Open Database and relaxing it with the learned potential PET-OMat"}, "ground_state": {"method": "r²SCAN", "program": "our DFT code", "energy_above_hull_meV_per_atom": 72, "magnetic_order": "none"}, "run_times": {"this_property": ["Our DFT code, r²SCAN single point with Bader charges (12 atoms, 588 k-points): 19 s on 16 vCPUs (AMD EPYC)."]}}